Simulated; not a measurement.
{"formula": "BiCu3O2(SeO3)2I", "space_group": "Pmmn", "property": "refractive index and optical absorption", "method": {"name": "r²SCAN+rVV10 by independent particles, moved to HSE06's gap, without excitons, local fields, phonons or spin–orbit coupling", "program": "dft", "known_error": "We have no test on magnets, and in our tests on 54 other crystals with direct gaps over 1.2 eV, it missed the refractive index measured below the gap by 3% on average."}, "notes": ["Spin–orbit coupling, which is left out, narrows the band gap by an estimated 0.09 eV, and may move the onsets by as much.", "The onsets share the error of HSE06's gap. In our tests on nine magnetic oxides of copper, HSE06's gap was always wider than the measured one, by 1.4 eV on average.", "The remaining notes are on the crystal's structure and ground state.", "Without a U, the gap in r²SCAN+rVV10 of a compound with moments on an open d shell can be several times too narrow.", "r²SCAN+rVV10 can choose the wrong magnetic order, or give one to a crystal that really has none."], "caution": "The crystal's structure or ground state is in some doubt; see the notes after the results.", "structure": {"origin_choice": 2, "cell": {"a": 6.362, "b": 9.709, "c": 7.303}, "sites": [["Bi", "2a", 0.25, 0.25, 0.2436], ["Cu", "2a", 0.25, 0.25, 0.7948], ["Cu", "4c", 0, 0, 0], ["Se", "4e", 0.25, 0.5554, 0.6119], ["I", "2b", 0.25, 0.75, 0.166], ["O", "4e", 0.25, 0.1138, 0.9918], ["O", "4e", 0.25, 0.1176, 0.5915], ["O", "8g", 0.0404, 0.5833, 0.7558]], "relaxed_in": "r²SCAN+rVV10", "starting_structure": "a calculated one from the Materials Project"}, "values": {"refractive_index_at_long_wavelengths": 2.16, "electronic_permittivity": 4.68, "refractive_index_at_589_nm": 2.3, "refractive_index_at_589_nm_by_polarisation": {"along a": 2.39, "along b": 2.31, "along c": 2.2}, "birefringence_at_long_wavelengths": 0.12, "birefringence_at_589_nm": 0.191, "abbe_number": null, "onset_of_direct_absorption_at_1_per_μm_eV": 2.68, "onset_above_band_gap_eV": 0.24, "onset_of_direct_absorption_at_10_per_μm_eV": 2.82, "direct_absorption_at_589_nm_per_μm": 0, "efficiency_of_an_ideal_solar_cell_0.5_μm_thick_by_direct_absorption_percent": 8.4}, "ground_state": {"method": "r²SCAN+rVV10", "program": "dft", "energy_above_hull_meV_per_atom": 0, "magnetic_order": "ferromagnetic", "kind_of_order_is_decided_in_this_method": false}, "notes_on_the_results": {"notes": ["Every transition is moved up by 1.90 eV, which makes the least direct gap 2.61 eV, as in HSE06. The band gap in HSE06 is 2.44 eV, and without phonons nothing is absorbed between the two.", "The transition across r²SCAN+rVV10's least direct gap, at Γ, is forbidden or nearly so: its Kane energy 2|p|²/m is under 0.01 eV. The first transition at that point whose mean Kane energy is 1 eV or more lies 2.79 eV higher.", "Some polarisation reaches 1 per μm at 2.66 eV, and at 2.80 eV all of them do, a spread of 0.14 eV. By axis, it is first reached at 2.66 eV along a, 2.80 eV along b and 2.77 eV along c.", "Up to 10 eV, the mean ε₂, smoothed by 0.1 eV, has peaks of 2.4 at 3.3 eV, 1.7 at 4.6 eV, 4.0 at 6.7 eV and 7.2 at 8.9 eV.", "The mean index rises by 0.2012 from 656 to 486 nm, for an Abbe number of 6.5, which doesn't count, since the crystal absorbs at or near those wavelengths.", "Sunlight (AM1.5G) offers 7.0 mA/cm² above the band gap of 2.44 eV, of which a film 500 nm thick on a mirror, with no reflection at its front, absorbs 4.3 by direct transitions. With only the radiative loss of a perfect absorber with that gap, a film's efficiency would be 8.4%. That is as uncertain as the absorption near the edge.", "The shift exceeds the gap that it corrects, so the strength of the absorption near the edge is uncertain. Where that absorption is strong, the index is uncertain too, even at long wavelengths. In a magnet one shift for all transitions is crude, and those within an ion's own shell, which colour many such crystals, are missing. Local fields would lower the index and the absorption most for light polarised perpendicular to its layers. In our tests on four layered semiconductors, that index less the one within the layers was 0.2 to 0.6 too high, so a large birefringence may be half the real one, and a small one many times too small or of the wrong sign. If p, d or f levels of Bi and I form a band edge, spin–orbit coupling mixes them, which can brighten a weak or forbidden transition, though not one that parity forbids, and can shrink the spread between polarisations.", "The remaining notes are on the crystal's structure and ground state.", "The magnetic order is undecided, since the lowest states are too close to rank with confidence.", "The gap depends on the order: in r²SCAN+rVV10 and on the same k-points, another state, with opposed spins and no net moment, has a gap that is 0.09 eV wider.", "The ground state's band edges weren't searched for again with spin–orbit coupling, so its gap with that may be too wide."]}, "run_times": {"this_property": ["HSE06 single point with band energies (30 atoms, 24 k-points, bands at 6 k-points, spin-polarised): 80 s on 32 vCPUs (AMD EPYC).", "r²SCAN+rVV10 single point with independent-particle optics (30 atoms, 96 k-points, 48-point k-mesh for the optics, 266 bands, k·p interpolation between the k-points, spin-polarised): 1.8 min on 16 vCPUs (AMD EPYC).", "r²SCAN+rVV10 single point with independent-particle optics (30 atoms, 96 k-points, 1 k-point for the optics, 39 empty bands, spin-polarised): 1.8 min on 16 vCPUs (AMD EPYC).", "Together these used 99 vCPU-minutes."]}}